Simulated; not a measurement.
{"formula": "Ag0.25Cu1.75ZnSiS4", "space_group": "Pc", "property": "random alloy", "of": {"alloy": "(Ag1-xCux)2ZnSiS4", "x": 0.875}, "method": {"name": "r²SCAN on a special quasirandom cell of 128 atoms, at 0 K and without the entropy of mixing; the gap is HSE06's without spin–orbit coupling, self-consistent on one k-point, plus what a dense mesh adds in the end members, and with degenerate band edges averaged", "program": "The DFT code, and icet 4.0 for the arrangement", "known_error": "In our tests on 80 compounds of Cu or Ag, HSE06 missed the measured gap by 0.35 eV on average, and was usually too narrow."}, "notes": ["A point with no name holds a band edge of an end member, and in the alloy may lie on a valley's slope.", "In our tests two codes' mixing energies differed by up to 1.3 meV per atom, which here would be 0.05 eV in the interaction parameter.", "The cell holds only 4 Ag atoms, so it is a rough stand-in for a random alloy, above all for the bowing.", "The distances are means over each shared site's 4 nearest atoms.", "Ag is spread evenly over 2 kinds of site, though real atoms may prefer one.", "The formation energy is relative to fcc Cu, fcc Ag, hcp Zn, diamond Si and orthorhombic S₈.", "Coordinates of k are in the reciprocal axes of the conventional cell."], "structure": {"cell": {"a": 6.151, "b": 6.4, "c": 9.634, "beta": 129.54}, "sites": [[{"Ag": 0.125, "Cu": 0.875}, "2a", 0, 0.1537, 0], [{"Ag": 0.125, "Cu": 0.875}, "2a", 0.2441, 0.3284, 0.7506], ["Zn", "2a", 0.746, 0.324, 0.2457], ["Si", "2a", 0.5022, 0.1747, 0.4982], ["S", "2a", 0.1559, 0.1779, 0.5005], ["S", "2a", 0.38, 0.3283, 0.26], ["S", "2a", 0.6196, 0.1398, -0.0041], ["S", "2a", 0.8563, 0.3283, 0.7368]], "relaxed_in": "r²SCAN", "starting_structure": "one between the relaxed Ag2ZnSiS4 and Cu2ZnSiS4, both begun in the structure of Ag2ZnSiS4, which is a calculated one from the Materials Project"}, "values": {"band_gap_eV": 3.02, "band_gap_with_spin_orbit_eV": 3.01, "gap_type": "direct", "valence_top_at": "Γ", "conduction_bottom_at": "Γ", "gaps_to_the_conduction_edge_at_other_points_eV": {"near k = (0.42, 0.02, −0.44)": 3.34}, "bowing_at_this_x_eV": 0.4, "end_members_gaps_in_this_structure_eV": {"Ag2ZnSiS4": 2.96, "Cu2ZnSiS4": 3.06}, "mixing_energy_meV_per_atom": 5.6, "interaction_parameter_eV_per_shared_site": 0.206, "formation_energy_eV_per_atom": -0.666, "density_g_per_cm3": 4.09, "volume_Å3_per_atom": 18.28, "volume_above_vegards_law_percent": 0.0, "mean_nearest_neighbour_distances_Å": {"Ag–S": 2.5, "Cu–S": 2.31}}, "ground_state": {"method": "r²SCAN", "program": "dft", "energy_above_hull_meV_per_atom": 6}, "notes_on_the_results": {"notes": ["The bowing is of the gap at Γ, which is 3.07 eV in Ag2ZnSiS4 and 3.06 in Cu2ZnSiS4.", "The structure is the supercell's average, in Ag2ZnSiS4's symmetry, and the atoms lie up to 0.23 Å from its sites. A learned potential took the relaxation's first steps, and DFT finished it."]}, "run_times": {"this_property": ["r²SCAN single point (16 atoms, 36 k-points, spin-polarised): 26 s on 4 vCPUs (AMD EPYC).", "r²SCAN single point (16 atoms, 120 k-points): 10 s on 16 vCPUs (AMD EPYC).", "r²SCAN relaxation (16 atoms, 36 k-points, 4 steps): 7 s on 16 vCPUs (AMD EPYC).", "r²SCAN single point with band energies (16 atoms, 36 k-points, bands at 74 k-points): 14 s on 16 vCPUs (AMD EPYC).", "r²SCAN single point with band energies (16 atoms, 36 k-points, bands at 10 k-points): 20 s on 4 vCPUs (AMD EPYC).", "The learned potential PET-MAD, first guess at the structure, which DFT may not use (16 atoms): 14 s on 4 vCPUs (AMD EPYC).", "r²SCAN single point, 4 runs (16 atoms): from 23 s (36 k-points, spin-polarised) to 35 s (64 k-points) on 4 vCPUs (AMD EPYC), summing to 2.0 min.", "r²SCAN single point (16 atoms, 150 k-points): 13 s on 16 vCPUs (AMD EPYC).", "r²SCAN relaxation, 2 runs (4 steps): 9 s (16 atoms, 36 k-points) and 2.1 min (128 atoms, 2×2×2 k-mesh) on 16 vCPUs (AMD EPYC).", "r²SCAN relaxation (16 atoms, 24 k-points, 5 steps): 21 s on 4 vCPUs (AMD EPYC).", "r²SCAN single point with band energies, 2 runs: 17 s (16 atoms, 36 k-points, bands at 96 k-points) and 41 s (128 atoms, 1 k-point, bands at 4 k-points) on 16 vCPUs (AMD EPYC).", "r²SCAN single point with band energies, 3 runs (16 atoms): from 12 s (8 k-points, bands at 3 k-points) to 16 s (36 k-points, bands at 5 k-points) on 4 vCPUs (AMD EPYC), summing to 42 s.", "The learned potential PET-MAD, relaxations of the shaken end members, with the choice of their supercell (128 atoms): 56 s on 4 vCPUs (AMD EPYC).", "HSE06 single point with band energies, 4 runs (16 atoms, bands at 3 k-points): from 30 s (36 k-points) to 34 s (8 k-points) on 16 vCPUs (AMD EPYC), summing to 2.1 min.", "icet and the learned potential PET-MAD, search for a special quasirandom structure, and its relaxation to start DFT from (128 atoms): 98 s on 4 vCPUs (AMD EPYC).", "r²SCAN+SOC single point with band energies, 2 runs (16 atoms, 8 k-points, bands at 3 k-points): 35 to 40 s each on 4 vCPUs (AMD EPYC).", "HSE06 single point with unfolded bands (128 atoms, 1 k-point, bands at 3 k-points): 21 min on 32 vCPUs (AMD EPYC).", "Together these used 13 vCPU-hours.", "Its runs, timed or not, include those on its pure end members."]}}